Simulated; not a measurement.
{"material": "amorphous Sc₁O₀.₉₁N₀.₃₉ on monolayer WSe₂", "family": "amorphous insulators on monolayer channels", "design": {"channel": "WSe2", "host": "Sc", "guest": null, "share": 0.1, "nitrogen": 0.3}, "what": "one periodic stack of amorphous Sc₁O₀.₉₁N₀.₃₉ and monolayer WSe₂, with two interfaces", "formula": "Sc57W12H8N23O55Se24", "method": "A stack is periodic, with one perfect trigonal prismatic sheet of 12 formula units between the two faces of a film of the insulator. The film was melted and quenched alone by the learned potential PET-MAD, with every mass set to 25 u, and four hydrogens on each face, which extra anions balance (two H₂O in an oxide). Restraints kept it within 21 Å, the anions apart, and each hydrogen on an anion near its face. That potential, with D3's dispersion, laid the sheet on the film and set the stack's height. Then r²SCAN+rVV10 relaxed its atoms for up to about eight steps at Γ, and r²SCAN at one other k-point lined up the sheet and the film's middle by the potentials at their atoms. The insulator's edges are medians over 6 cells of the glass alone, which PET-MAD quenched and r²SCAN relaxed. They are from PBE0 with 1/ε∞ of exact exchange, in one snapshot of PET-MAD's zero-point and 300 K vibrations. The sheet is cut from the 2H crystal, as r²SCAN+rVV10 relaxes that. Its edges are the free sheet's in HSE06, each moved as spin–orbit coupling moves r²SCAN's. The code is our DFT code, but for the crystal, the spin–orbit shifts and the glass's ε∞, which are VASP's.", "check_against_measurements": {"summary": "This method failed its check, against 20 barriers for holes by photoemission on MoS₂ and WS₂ of one or more layers. A change of insulator was 1.31 eV off (root mean square), where 0.5 was allowed and predicting no change gives 1.28. The values were 1.0 eV off, and the worst, one each of TiO₂ and ZnO, 2.5 eV. Three changes of channel on silica were 0.95 eV off, against 0.57. Six conduction edges by internal photoemission were from 0.4 eV too low to 1.4 eV too high. These figures are from before hydrogen was tethered to the anions in the melt. The channel's gap, which the barrier for electrons subtracts, is unchecked, as are the density, the permittivity and the bonds.", "properties": {}}, "caveats": ["The barriers rest on the dipoles of the film's faces, which the potential and the assumed amount of hydrogen set, and the standard errors leave that out. The potential feels no long-range field, and nothing keeps a film unpolarised. So a stack's barriers are for the film's middle, between faces whose own can differ by 2 eV. An insulator that is grown on a sheet may meet it quite differently, and its screening of the sheet's gap isn't included.", "A stack has a gap if r²SCAN gives it over 0.3 eV at its one k-point. The others are averaged in, and the mean is unsound if they are the majority.", "By our own rule, a cell is partly crystallised if its cations' strongest Bragg peak is over half a perfect crystal's. Glassy ones have 0.15 to 0.4 of it, and some lie between.", "The hybrid's gaps of these glasses can miss those of real films by about 2 eV either way. Silica's is 9.9 eV against a measured 8.9 (Afanas'ev and Stesmans, 2000).", "The quick quench leaves defects in some films, such as molecules of water, or silicon with under four anions."], "this_stack": {"electron_barrier_ev": 1.787, "hole_barrier_ev": 0.419, "r2scan_gap_at_one_k_point_ev": 1.557}, "mean_of_all_stacks": {"electron_barrier_ev": 1.882, "hole_barrier_ev": 0.324, "percent_with_a_gap": 100.0}, "partly_crystallised": false, "strongest_bragg_peak_of_the_cations": 0.259, "closest_pair_across_without_hydrogen": {"atoms": "Se–O", "angstrom": 2.9}, "hydrogens_on_no_anion": 0, "quench_ps": 14.1, "structure_from_learned_potential": {"lattice_angstrom": [[11.424, 0.0, 0.0], [-5.712, 9.894, 0.0], [0.0, 0.0, 24.173]], "sites_fractional": [["W", 0.1985, 0.6771, 0.0636], ["Se", 0.8653, 0.3446, 0.9947], ["Se", 0.8648, 0.3452, 0.1323], ["W", 0.3639, 0.0125, 0.0619], ["Se", 0.0334, 0.6762, 0.9955], ["Se", 0.0319, 0.6794, 0.1321], ["W", 0.1959, 0.1778, 0.0618], ["Se", 0.8627, 0.8451, 0.9943], ["Se", 0.8654, 0.8454, 0.132], ["W", 0.364, 0.5119, 0.0634], ["Se", 0.0279, 0.1772, 0.9939], ["Se", 0.0311, 0.1777, 0.1319], ["W", 0.5307, 0.8451, 0.0635], ["Se", 0.1982, 0.5107, 0.9941], ["Se", 0.1966, 0.5102, 0.1325], ["W", 0.5311, 0.3468, 0.0621], ["Se", 0.1969, 0.0109, 0.9927], ["Se", 0.1956, 0.0112, 0.1297], ["W", 0.6971, 0.6803, 0.0635], ["Se", 0.3643, 0.3461, 0.9938], ["Se", 0.3624, 0.3429, 0.1309], ["W", 0.8634, 0.0115, 0.0635], ["Se", 0.5308, 0.679, 0.9944], ["Se", 0.5293, 0.6783, 0.1327], ["W", 0.6988, 0.1791, 0.0631], ["Se", 0.3643, 0.8442, 0.9942], ["Se", 0.3635, 0.846, 0.1309], ["W", 0.8657, 0.5113, 0.0633], ["Se", 0.5325, 0.1803, 0.9937], ["Se", 0.5312, 0.1809, 0.1302], ["W", 0.0301, 0.8443, 0.0622], ["Se", 0.6993, 0.5145, 0.9945], ["Se", 0.6984, 0.513, 0.1305], ["W", 0.0308, 0.3442, 0.0632], ["Se", 0.6971, 0.011, 0.9949], ["Se", 0.697, 0.0123, 0.1324], ["O", 0.1944, 0.6487, 0.6952], ["Sc", 0.6676, 0.9246, 0.6524], ["O", 0.313, 0.3064, 0.4224], ["O", 0.5625, 0.7991, 0.7883], ["Sc", 0.067, 0.3077, 0.5048], ["O", 0.4979, 0.7636, 0.5621], ["Sc", 0.9703, 0.5479, 0.8616], ["N", 0.07, 0.4433, 0.8433], ["Sc", 0.5036, 0.2243, 0.5972], ["Sc", 0.736, 0.5139, 0.5748], ["O", 0.3856, 0.9845, 0.3721], ["O", 0.4399, 0.0053, 0.6001], ["O", 0.0108, 0.261, 0.587], ["O", 0.293, 0.3888, 0.522], ["Sc", 0.6528, 0.7313, 0.5237], ["Sc", 0.3188, 0.4111, 0.7244], ["Sc", 0.0759, 0.6732, 0.5359], ["O", 0.2056, 0.6031, 0.5651], ["Sc", 0.4532, 0.903, 0.5227], ["Sc", 0.9661, 0.8339, 0.8229], ["N", 0.1826, 0.2616, 0.8622], ["Sc", 0.9629, 0.2281, 0.3477], ["Sc", 0.4737, 0.7264, 0.4016], ["Sc", 0.2359, 0.8396, 0.4312], ["O", 0.0875, 0.2891, 0.7536], ["O", 0.8526, 0.0769, 0.2918], ["O", 0.3396, 0.8595, 0.7681], ["O", 0.497, 0.6213, 0.4666], ["Sc", 0.9919, 0.9594, 0.4446], ["O", 0.201, 0.2928, 0.6598], ["Sc", 0.7512, 0.244, 0.724], ["O", 0.9651, 0.018, 0.8057], ["O", 0.9751, 0.4125, 0.3427], ["Sc", 0.8054, 0.6059, 0.4252], ["Sc", 0.5148, 0.2999, 0.7448], ["Sc", 0.868, 0.9447, 0.7296], ["Sc", 0.7658, 0.0515, 0.4485], ["Sc", 0.6705, 0.2594, 0.8468], ["O", 0.5548, 0.4367, 0.2502], ["O", 0.8098, 0.9131, 0.5005], ["N", 0.001, 0.6194, 0.779], ["O", 0.7602, 0.1843, 0.3855], ["O", 0.7545, 0.0603, 0.5929], ["O", 0.9341, 0.0726, 0.3981], ["Sc", 0.4431, 0.0061, 0.6897], ["Sc", 0.2568, 0.1778, 0.4978], ["N", 0.2866, 0.1501, 0.586], ["N", 0.5381, 0.4208, 0.6049], ["O", 0.9548, 0.7202, 0.8897], ["O", 0.9675, 0.8253, 0.7311], ["Sc", 0.3899, 0.7261, 0.7442], ["O", 0.2535, 0.8672, 0.5207], ["Sc", 0.4982, 0.4413, 0.4584], ["O", 0.7692, 0.6933, 0.8072], ["O", 0.2774, 0.6782, 0.2544], ["O", 0.4599, 0.5443, 0.8704], ["O", 0.6744, 0.7511, 0.2874], ["O", 0.7089, 0.3714, 0.7716], ["N", 0.3981, 0.5516, 0.6575], ["Sc", 0.2877, 0.8479, 0.2952], ["O", 0.5817, 0.5017, 0.3849], ["Sc", 0.1877, 0.5462, 0.3145], ["O", 0.7898, 0.4184, 0.8853], ["Sc", 0.177, 0.1257, 0.8029], ["Sc", 0.0269, 0.5346, 0.4158], ["O", 0.3016, 0.5415, 0.7786], ["Sc", 0.3577, 0.1434, 0.3941], ["O", 0.8786, 0.8084, 0.3866], ["O", 0.5692, 0.2144, 0.6752], ["O", 0.3029, 0.2136, 0.7369], ["N", 0.6458, 0.9032, 0.3882], ["N", 0.1624, 0.6942, 0.3606], ["N", 0.3881, 0.5912, 0.3341], ["O", 0.119, 0.8542, 0.2829], ["Sc", 0.9926, 0.2418, 0.8275], ["N", 0.3613, 0.7635, 0.4575], ["Sc", 0.5989, 0.5839, 0.6638], ["Sc", 0.9988, 0.2329, 0.6741], ["Sc", 0.6631, 0.5774, 0.3113], ["Sc", 0.3803, 0.007, 0.8255], ["N", 0.807, 0.5745, 0.6659], ["N", 0.0542, 0.7629, 0.6071], ["Sc", 0.92, 0.0523, 0.5692], ["Sc", 0.5726, 0.628, 0.8073], ["Sc", 0.8073, 0.5772, 0.7515], ["O", 0.5909, 0.048, 0.4766], ["N", 0.1918, 0.0176, 0.4393], ["Sc", 0.4751, 0.2274, 0.2656], ["N", 0.8278, 0.5682, 0.3327], ["N", 0.9336, 0.3722, 0.688], ["Sc", 0.781, 0.3692, 0.346], ["Sc", 0.7885, 0.9014, 0.3421], ["Sc", 0.3152, 0.5932, 0.5002], ["O", 0.0604, 0.1228, 0.5045], ["Sc", 0.343, 0.3817, 0.5996], ["O", 0.1397, 0.4735, 0.4566], ["Sc", 0.475, 0.7229, 0.2692], ["O", 0.7972, 0.1996, 0.8115], ["O", 0.7969, 0.423, 0.4268], ["N", 0.5342, 0.486, 0.742], ["O", 0.1501, 0.339, 0.321], ["O", 0.4724, 0.8456, 0.6755], ["Sc", 0.9817, 0.5615, 0.6495], ["O", 0.611, 0.2192, 0.3104], ["O", 0.46, 0.2307, 0.8323], ["O", 0.2539, 0.9693, 0.6814], ["O", 0.4839, 0.2459, 0.4638], ["N", 0.9764, 0.0212, 0.6519], ["N", 0.7643, 0.0592, 0.7165], ["Sc", 0.8356, 0.2728, 0.5738], ["Sc", 0.3412, 0.6759, 0.6258], ["N", 0.0094, 0.6875, 0.455], ["O", 0.7182, 0.7916, 0.6865], ["Sc", 0.6413, 0.0019, 0.7972], ["N", 0.5496, 0.0352, 0.8686], ["Sc", 0.1885, 0.1122, 0.6641], ["Sc", 0.0835, 0.4906, 0.756], ["O", 0.7423, 0.7067, 0.5889], ["Sc", 0.9031, 0.7829, 0.6447], ["O", 0.6726, 0.2977, 0.552], ["Sc", 0.678, 0.2508, 0.471], ["O", 0.3563, 0.2319, 0.3207], ["O", 0.9173, 0.4917, 0.5724], ["N", 0.8652, 0.2408, 0.4949], ["O", 0.5393, 0.0992, 0.7659], ["N", 0.3671, 0.0275, 0.2395], ["Sc", 0.33, 0.3859, 0.3479], ["Sc", 0.2665, 0.472, 0.8616], ["O", 0.6909, 0.5678, 0.4957], ["Sc", 0.1454, 0.8085, 0.7423], ["Sc", 0.0076, 0.7471, 0.3403], ["O", 0.5005, 0.8975, 0.2905], ["Sc", 0.2386, 0.9427, 0.5918], ["Sc", 0.5805, 0.0334, 0.3503], ["N", 0.177, 0.9493, 0.814], ["H", 0.4183, 0.0049, 0.211], ["H", 0.5882, 0.4716, 0.2134], ["H", 0.274, 0.9997, 0.2238], ["H", 0.8428, 0.0766, 0.2523], ["H", 0.4352, 0.2848, 0.855], ["H", 0.1895, 0.2314, 0.9014], ["H", 0.558, 0.0024, 0.9068], ["H", 0.8643, 0.6722, 0.9047]]}, "structure_after_r2scan": {"lattice_angstrom": [[11.424, 0.0, 0.0], [-5.712, 9.894, 0.0], [0.0, 0.0, 24.173]], "sites_fractional": [["W", 0.2269, 0.6813, 0.0614], ["Se", 0.8941, 0.3488, 0.9919], ["Se", 0.8938, 0.3494, 0.1307], ["W", 0.3929, 0.0163, 0.06], ["Se", 0.0621, 0.6798, 0.9918], ["Se", 0.0607, 0.6831, 0.1302], ["W", 0.2252, 0.1821, 0.0593], ["Se", 0.8909, 0.8496, 0.992], ["Se", 0.8949, 0.8492, 0.1306], ["W", 0.3938, 0.5158, 0.0608], ["Se", 0.0556, 0.1806, 0.992], ["Se", 0.0607, 0.1821, 0.1302], ["W", 0.5594, 0.8489, 0.0615], ["Se", 0.227, 0.5146, 0.9917], ["Se", 0.2267, 0.5148, 0.1303], ["W", 0.5596, 0.3501, 0.0605], ["Se", 0.2257, 0.0147, 0.9899], ["Se", 0.2231, 0.0145, 0.127], ["W", 0.7259, 0.6843, 0.0618], ["Se", 0.3939, 0.3502, 0.9908], ["Se", 0.3905, 0.3465, 0.1292], ["W", 0.8924, 0.0151, 0.0619], ["Se", 0.5603, 0.6834, 0.992], ["Se", 0.5579, 0.682, 0.1312], ["W", 0.7272, 0.1838, 0.0611], ["Se", 0.3927, 0.8477, 0.9919], ["Se", 0.3924, 0.8495, 0.1297], ["W", 0.8945, 0.5154, 0.0609], ["Se", 0.5611, 0.1847, 0.9916], ["Se", 0.5596, 0.1838, 0.1295], ["W", 0.0581, 0.8469, 0.0594], ["Se", 0.7273, 0.5184, 0.9925], ["Se", 0.7279, 0.5167, 0.1293], ["W", 0.0594, 0.3482, 0.0613], ["Se", 0.7264, 0.0156, 0.9925], ["Se", 0.7261, 0.0165, 0.1307], ["O", 0.1872, 0.6466, 0.6956], ["Sc", 0.6553, 0.9198, 0.6494], ["O", 0.3057, 0.3041, 0.4236], ["O", 0.5553, 0.797, 0.7895], ["Sc", 0.0617, 0.303, 0.5025], ["O", 0.5076, 0.7792, 0.5682], ["Sc", 0.959, 0.5424, 0.8596], ["N", 0.0616, 0.4412, 0.8436], ["Sc", 0.4995, 0.2246, 0.5981], ["Sc", 0.7296, 0.5141, 0.5749], ["O", 0.3782, 0.983, 0.3714], ["O", 0.4356, 0.0046, 0.602], ["O", 0.012, 0.2654, 0.5853], ["O", 0.2895, 0.3903, 0.5214], ["Sc", 0.6479, 0.7343, 0.5251], ["Sc", 0.3105, 0.4082, 0.7245], ["Sc", 0.0701, 0.6756, 0.5367], ["O", 0.2069, 0.6145, 0.5652], ["Sc", 0.4476, 0.9033, 0.5246], ["Sc", 0.9556, 0.8343, 0.824], ["N", 0.1787, 0.263, 0.8608], ["Sc", 0.9494, 0.2245, 0.3471], ["Sc", 0.4692, 0.7238, 0.4036], ["Sc", 0.2304, 0.8391, 0.4317], ["O", 0.0768, 0.2865, 0.7534], ["O", 0.8394, 0.0736, 0.2913], ["O", 0.3282, 0.8549, 0.7709], ["O", 0.4903, 0.6222, 0.4698], ["Sc", 0.9858, 0.9609, 0.4441], ["O", 0.1923, 0.2888, 0.6605], ["Sc", 0.7425, 0.2415, 0.7236], ["O", 0.9539, 0.0169, 0.8068], ["O", 0.9667, 0.4124, 0.343], ["Sc", 0.7979, 0.6064, 0.4264], ["Sc", 0.5057, 0.2963, 0.746], ["Sc", 0.8549, 0.9431, 0.7299], ["Sc", 0.7579, 0.0505, 0.4489], ["Sc", 0.662, 0.2554, 0.8473], ["O", 0.5588, 0.436, 0.2479], ["O", 0.8026, 0.9165, 0.5015], ["N", 0.9897, 0.6133, 0.7775], ["O", 0.7536, 0.1832, 0.3858], ["O", 0.7569, 0.0708, 0.5962], ["O", 0.9262, 0.0724, 0.3979], ["Sc", 0.4351, 0.0052, 0.6904], ["Sc", 0.2535, 0.1741, 0.4976], ["N", 0.2807, 0.149, 0.5868], ["N", 0.5303, 0.4203, 0.604], ["O", 0.9468, 0.7145, 0.8905], ["O", 0.9581, 0.8247, 0.7329], ["Sc", 0.3811, 0.7249, 0.7462], ["O", 0.2472, 0.8701, 0.5211], ["Sc", 0.4907, 0.4421, 0.4606], ["O", 0.7604, 0.6897, 0.8096], ["O", 0.2713, 0.6764, 0.2546], ["O", 0.4519, 0.549, 0.8732], ["O", 0.6647, 0.7477, 0.2879], ["O", 0.7012, 0.3684, 0.773], ["N", 0.3902, 0.5491, 0.6578], ["Sc", 0.2812, 0.8467, 0.2962], ["O", 0.5755, 0.5044, 0.3872], ["Sc", 0.1782, 0.5444, 0.3147], ["O", 0.782, 0.4102, 0.8886], ["Sc", 0.1668, 0.1235, 0.8024], ["Sc", 0.0169, 0.5314, 0.4165], ["O", 0.2932, 0.5377, 0.7787], ["Sc", 0.3539, 0.1445, 0.3937], ["O", 0.8708, 0.8072, 0.387], ["O", 0.5604, 0.2144, 0.6768], ["O", 0.2949, 0.2115, 0.7375], ["N", 0.6387, 0.9011, 0.3886], ["N", 0.1554, 0.6939, 0.3606], ["N", 0.3795, 0.5892, 0.3359], ["O", 0.112, 0.8529, 0.2826], ["Sc", 0.983, 0.2382, 0.827], ["N", 0.358, 0.765, 0.4588], ["Sc", 0.5913, 0.5832, 0.6636], ["Sc", 0.9897, 0.2291, 0.6731], ["Sc", 0.6534, 0.5745, 0.3125], ["Sc", 0.3719, 0.0056, 0.8259], ["N", 0.7985, 0.5741, 0.6663], ["N", 0.048, 0.7652, 0.6086], ["Sc", 0.915, 0.0551, 0.569], ["Sc", 0.5646, 0.6263, 0.8084], ["Sc", 0.7952, 0.5733, 0.7522], ["O", 0.5851, 0.0483, 0.4782], ["N", 0.1861, 0.0165, 0.4377], ["Sc", 0.4704, 0.2288, 0.266], ["N", 0.8196, 0.5674, 0.3328], ["N", 0.9247, 0.3693, 0.6868], ["Sc", 0.7733, 0.3689, 0.3465], ["Sc", 0.7814, 0.8994, 0.3419], ["Sc", 0.3035, 0.5894, 0.5002], ["O", 0.0567, 0.1195, 0.5042], ["Sc", 0.3329, 0.3776, 0.5996], ["O", 0.1329, 0.4739, 0.4566], ["Sc", 0.4681, 0.7223, 0.2716], ["O", 0.7888, 0.1954, 0.8123], ["O", 0.79, 0.4233, 0.4271], ["N", 0.5278, 0.4846, 0.7429], ["O", 0.139, 0.3365, 0.3218], ["O", 0.4642, 0.8446, 0.6785], ["Sc", 0.9748, 0.563, 0.6508], ["O", 0.602, 0.2179, 0.312], ["O", 0.4519, 0.2276, 0.8333], ["O", 0.2459, 0.9669, 0.6831], ["O", 0.4763, 0.2442, 0.4654], ["N", 0.967, 0.0199, 0.6523], ["N", 0.7515, 0.055, 0.7167], ["Sc", 0.8368, 0.2793, 0.5743], ["Sc", 0.3367, 0.6777, 0.6276], ["N", 0.0038, 0.6876, 0.455], ["O", 0.7072, 0.79, 0.6868], ["Sc", 0.6324, 0.9989, 0.7966], ["N", 0.5399, 0.0321, 0.8699], ["Sc", 0.1798, 0.1091, 0.6646], ["Sc", 0.0758, 0.4877, 0.7544], ["O", 0.7356, 0.7077, 0.5901], ["Sc", 0.8955, 0.784, 0.6459], ["O", 0.6699, 0.2999, 0.5534], ["Sc", 0.6713, 0.2507, 0.4723], ["O", 0.3542, 0.2374, 0.3207], ["O", 0.914, 0.4962, 0.5733], ["N", 0.8611, 0.2409, 0.4948], ["O", 0.5302, 0.0963, 0.767], ["N", 0.3573, 0.0305, 0.2381], ["Sc", 0.3173, 0.3828, 0.3494], ["Sc", 0.2591, 0.4722, 0.8603], ["O", 0.6852, 0.5693, 0.4968], ["Sc", 0.1358, 0.8083, 0.7436], ["Sc", 0.0002, 0.7468, 0.3405], ["O", 0.493, 0.8981, 0.2897], ["Sc", 0.2341, 0.9418, 0.5932], ["Sc", 0.5733, 0.0323, 0.3502], ["N", 0.1669, 0.947, 0.8151], ["H", 0.3941, 0.9949, 0.2083], ["H", 0.6066, 0.4729, 0.2135], ["H", 0.2573, 0.9955, 0.2308], ["H", 0.8245, 0.0687, 0.2521], ["H", 0.4267, 0.2822, 0.8556], ["H", 0.1994, 0.2374, 0.8986], ["H", 0.5523, 0.9941, 0.9061], ["H", 0.8524, 0.664, 0.9013]]}, "definitions": "The barrier for holes is the channel's valence edge less the insulator's, and that for electrons is the insulator's conduction edge less the channel's. By our own rule, the glass's valence edge passes over one filled level for every 20 anions, which in oxides usually puts it 0.2 to 0.7 eV under the highest, and with nitrogen can put it further. Its conduction edge passes over up to as many empty levels that are spread over fewer than ten atoms.", "run_times": ["r²SCAN and HSE06 on the channel in our DFT code, 2 runs (3 to 12 atoms): 24 to 45 s each on 16 vCPUs (AMD EPYC, Intel Xeon).", "melt, quench and vibrations of the glass with PET-MAD, 6 runs (106 atoms): 2,208 to 2,354 s each on 4 vCPUs (AMD EPYC).", "r²SCAN relaxation of the glass in our DFT code, 6 runs (106 atoms): 88 to 335 s each on 16 vCPUs (AMD EPYC, Intel Xeon).", "levels of the glass in our DFT code, once with HSE06 and twice with dielectric-dependent PBE0, 6 runs (106 atoms): 229 to 548 s each on 16 vCPUs (AMD EPYC, Intel Xeon).", "melt and quench of the film with PET-MAD, 16 runs (143 atoms): 2,053 to 2,684 s each on 4 vCPUs (AMD EPYC).", "relaxation of the sheet on the film with PET-MAD and D3, 16 runs (179 atoms): 189 to 720 s each on 4 vCPUs (AMD EPYC).", "r²SCAN+rVV10 relaxation of the stack in our DFT code, 16 runs (179 atoms): 80 to 306 s each on 16 vCPUs (AMD EPYC, Intel Xeon)."]}